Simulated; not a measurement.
{"formula": "KMn4(PO4)3", "space_group": "Pnma", "property": "Bader charges", "method": {"name": "r²SCAN+U (U = 1.7 eV on Mn), with Bader's analysis of the density", "program": "our DFT code", "known_error": "In our tests on over 100 crystals, our DFT code's and VASP's mean charges of an element differed by 0.01 e in the median, and by about 0.3 e at most, in perchlorates, where our DFT code's match a calculation with all the electrons."}, "notes": ["A Bader charge is not an oxidation state: in a salt it's usually smaller, and in an alloy it also counts how the atoms share the space.", "Our own script averages the atoms' charges, and gives any maximum of the density on a bond between two like atoms of a non-metal or metalloid to those atoms.", "The remaining notes are on the crystal's structure and ground state.", "In our tests on oxides of divalent Mn or Ni, the gap in r²SCAN with a U was mostly too narrow, by up to 1.8 eV.", "r²SCAN+U can choose the wrong magnetic order, or give one to a crystal that really has none."], "structure": {"cell": {"a": 10.022, "b": 6.557, "c": 16.155}, "sites": [["K", "4c", 0.2414, 0.25, 0.2142], ["Mn", "4c", 0.0737, 0.25, 0.6262], ["Mn", "4c", 0.4646, 0.25, 0.6325], ["Mn", "8d", 0.245, 0.5007, 0.4484], ["P", "4c", 0.0249, 0.25, 0.06], ["P", "4c", 0.2964, 0.25, 0.7777], ["P", "4c", 0.4499, 0.25, 0.0528], ["O", "4c", 0.1045, 0.25, 0.4473], ["O", "4c", 0.1145, 0.25, 0.9795], ["O", "4c", 0.256, 0.25, 0.6854], ["O", "4c", 0.3769, 0.25, 0.4717], ["O", "4c", 0.4023, 0.25, 0.9597], ["O", "4c", 0.4516, 0.25, 0.7708], ["O", "8d", 0.0531, 0.0593, 0.1102], ["O", "8d", 0.1079, 0.5579, 0.5918], ["O", "8d", 0.2446, 0.0593, 0.8223]], "relaxed_in": "r²SCAN+U (U = 1.7 eV on Mn)", "starting_structure": "a calculated one from the Materials Project"}, "values": {"mean_charges_e": {"K": 0.89, "Mn": 1.59, "P": 3.87, "O": -1.57}, "mean_basin_volumes_Å3": {"K": 19.7, "Mn": 10.9, "P": 2.8, "O": 15.5}}, "ground_state": {"method": "r²SCAN+U", "program": "our DFT code", "energy_above_hull_meV_per_atom": 0, "magnetic_order": "antiferromagnetic"}, "notes_on_the_results": {"notes": ["The basins leave out 3% of the cell, where the density is under 0.001 electrons per bohr³."]}, "run_times": {"this_property": ["Our DFT code, r²SCAN+U single point with Bader charges (80 atoms, 40 k-points, spin-polarised): 8.1 min on 16 vCPUs (Intel Xeon)."]}}